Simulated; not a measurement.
{"formula": "V12Pt3Ga", "space_group": "Pmmm", "property": "electric field gradients and quadrupole couplings", "method": {"name": "r²SCAN", "program": "dft", "known_error": "These runs use the DFT code's usual PAW data, as the ground state did."}, "notes": ["The gradients are for atoms at rest. Vzz is the tensor's principal value of largest size. A coupling is the size of eQVzz/h, for the isotope's tabulated quadrupole moment Q (Stone, IAEA, INDC(NDS)-0833, 2021). A site's number counts its element's sites in the structure's order.", "Spin–orbit coupling is left out, which can move the gradients at and beside Pt. In our tests it moved some heavy elements' by next to nothing, and Bi's in Bi₂Se₃ by over half."], "caution": "Some of these results are doubtful; see the notes after them.", "values": {"sites": {"V1": {"Vzz_1e21_V_per_m2": -0.33, "asymmetry": 0.25, "isotope": "51V", "quadrupole_coupling_size_MHz": 0.413, "highest_NQR_line_MHz": 0.088}, "V2": {"Vzz_1e21_V_per_m2": -2.0, "asymmetry": 0.1, "isotope": "51V", "quadrupole_coupling_size_MHz": 2.51, "highest_NQR_line_MHz": 0.538}, "V3": {"Vzz_1e21_V_per_m2": 1.04, "asymmetry": 0.6, "isotope": "51V", "quadrupole_coupling_size_MHz": 1.3, "highest_NQR_line_MHz": 0.268}, "V4": {"Vzz_1e21_V_per_m2": 1.45, "asymmetry": 0.31, "isotope": "51V", "quadrupole_coupling_size_MHz": 1.83, "highest_NQR_line_MHz": 0.388}, "V5": {"Vzz_1e21_V_per_m2": 1.26, "asymmetry": 0.29, "isotope": "51V", "quadrupole_coupling_size_MHz": 1.59, "highest_NQR_line_MHz": 0.338}, "Pt1": {"Vzz_1e21_V_per_m2": 1.77, "asymmetry": 0.99}, "Pt2": {"Vzz_1e21_V_per_m2": -0.55, "asymmetry": 0.89, "Vzz_axis": "at 63° to its shortest bond (to V)"}, "Ga": {"Vzz_1e21_V_per_m2": 0.73, "asymmetry": 0.37, "isotope": "69Ga", "quadrupole_coupling_size_MHz": 3.01, "highest_NQR_line_MHz": 1.54}}}, "structure": {"cell": {"a": 4.78, "b": 4.788, "c": 9.581}, "sites": [["V", "2i", 0.2506, 0, 0], ["V", "2j", 0.25, 0, 0.5], ["V", "2r", 0, 0.5, 0.122], ["V", "2r", 0, 0.5, 0.371], ["V", "4v", 0.5, 0.2493, 0.2519], ["Pt", "1f", 0.5, 0.5, 0], ["Pt", "2q", 0, 0, 0.2484], ["Ga", "1h", 0.5, 0.5, 0.5]], "relaxed_in": "r²SCAN", "starting_structure": "a guess, made by putting other elements into another crystal's structure, and relaxing or resizing it with learned potentials"}, "ground_state": {"method": "r²SCAN", "program": "dft", "energy_above_hull_meV_per_atom": 0, "magnetic_order": "antiferromagnetic"}, "notes_on_the_results": {"notes": ["By Löwdin's projections in the DFT code, Pt1's d orbitals hold 8.78 electrons, and dxy + dx²−y² − (dxz + dyz)/2 − dz² is −0.02, with z along the axis of Vzz; Pt2's d orbitals hold 8.76 electrons, and dxy + dx²−y² − (dxz + dyz)/2 − dz² is 0.00, with z along the axis of Vzz. These counts move charge from anions to cations, so they compare only between sites with like neighbours, and to about 0.03 electron. A positive imbalance makes Vzz more positive, but uneven p orbitals, which aren't counted, often outweigh it.", "The gradient at Pt1 and Pt2 is what is left of large parts that cancel.", "At V1, V2, V3, V4, V5 and Ga, a coarser mesh of k-points may change the gradient by up to a quarter, or by 0.04 × 10²¹ V/m² where it is small.", "We haven't compared a gradient at Pt1 and Pt2 with measurement, so the known error doesn't cover it.", "The gradients are those of the magnetic state, whose order, uneven filling of the orbitals or slight distortion can give a site a gradient or an asymmetry that the structure's symmetry forbids. Where it makes a site's atoms differ, the largest is given. Vzz runs from +1.22 to +1.26 at V5. An NQR line leaves out the hyperfine field of that order, which would split it.", "Where the asymmetry is near 1, Vzz's sign and axis say little.", "The remaining notes are on the crystal's structure and ground state.", "DFT often gives a metal weak moments that the real one lacks, so this one's may not be real.", "In its magnetic order, a distortion shifts atoms by up to 0.01 Å, which is averaged out in the structure that is given."]}, "run_times": {"this_property": ["r²SCAN single point with electric field gradients (16 atoms, 896 k-points, spin-polarised): 22 min on 16 vCPUs (Intel Xeon).", "r²SCAN single point with electric field gradients on a coarser k-mesh as a check (16 atoms, 432 k-points, spin-polarised): 4.7 min on 16 vCPUs (Intel Xeon).", "r²SCAN single point (16 atoms, 432 k-points, spin-polarised): 9.1 min on 16 vCPUs (AMD EPYC).", "Together these used 9.6 vCPU-hours."]}}